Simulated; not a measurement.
{"formula": "Ru2Si3", "space_group": "Pbcn", "property": "relaxed structure and ground state", "method": {"name": "r²SCAN+rVV10", "program": "dft", "in_general": "The crystal is relaxed with density functional theory in a plane-wave PAW code, using r²SCAN+rVV10, with spin. That is r²SCAN, a meta-GGA functional, with the nonlocal rVV10 term for dispersion forces. DFT starts from a learned potential's guess (PET-MAD or PET-OMat) where that lies near the starting structure, and from the starting structure too where the guess goes far. A few collinear magnetic orders are tried wherever a moment survives, and the relaxation keeps the starting symmetry unless such an order lowers it. All this is at 0 K, for perfectly ordered crystals, without zero-point energy, spin–orbit coupling or a Hubbard U."}, "structure": {"cell": {"a": 11.06, "b": 8.935, "c": 5.526}, "sites": [["Ru", "4c", 0, 0.0401, 0.25], ["Ru", "4c", 0, 0.576, 0.25], ["Ru", "8d", 0.2457, 0.1877, 0.2368], ["Si", "8d", 0.0738, 0.2063, 0.9429], ["Si", "8d", 0.1325, 0.3967, 0.3958], ["Si", "8d", 0.1794, 0.0631, 0.5867]], "relaxed_in": "r²SCAN+rVV10", "starting_structure": "a calculated one from the Materials Project", "before_relaxation": {"space_group": "Pbcn", "cell": {"a": 11.091, "b": 8.951, "c": 5.543}, "sites": [["Ru", "4c", 0, 0.0399, 0.25], ["Ru", "4c", 0, 0.5762, 0.25], ["Ru", "8d", 0.2456, 0.1878, 0.2369], ["Si", "8d", 0.0741, 0.2056, 0.9418], ["Si", "8d", 0.1321, 0.3962, 0.3963], ["Si", "8d", 0.1797, 0.0628, 0.5868]]}}, "values": {"volume_Å3_per_atom": 13.65, "density_g_per_cm3": 6.97, "formation_energy_eV_per_atom": -0.63, "cohesive_energy_eV_per_atom": 6.2, "band_gap_eV": 0.66, "least_direct_gap_eV": 0.66, "magnetic_order": "none"}, "notes_on_the_results": {"notes": ["Relaxed Ru₂Si₃: space group Pbcn, 40 atoms in the primitive cell, 13.65 Å³ per atom, 6.97 g/cm³", "Neighbours: Ru1 has 8 Si at 2.37 to 2.73 Å and 4 Ru (2 at 2.85 and 2 at 3.02 Å). Ru2 has 6 Si (2 at 2.32, 2 at 2.36 and 2 at 2.46 Å) and 4 Ru (2 at 2.99 and 2 at 3.08 Å). Ru3 has 7 Si at 2.35 to 2.52 Å and 4 Ru (2 at 2.98, 1 at 2.99 and 1 at 3.02 Å). Si1 has 5 Ru at 2.36 to 2.58 Å and 3 Si (1 at 2.62, 1 at 2.68 and 1 at 2.79 Å). Si2 has 4 Ru at 2.32 to 2.46 Å and 2 Si at 2.72 and 2.77 Å. Si3 has 5 Ru at 2.35 to 2.73 Å and 4 Si at 2.62 to 2.79 Å.", "Formation energy: −0.630 eV per atom, from hcp Ru (space group P6_3/mmc) and Si (space group Fd-3m).", "Cohesive energy: 6.20 eV per atom, from free atoms. The elements' own are Ru 6.69, Si 4.82. The calculated values leave out spin–orbit coupling, which lowers the cohesive energy of this crystal by 0.09 eV per atom, to 6.11. That estimate has only the changes in the elements' own cohesive energies.", "Magnetism: no moments survive from a start with parallel spins.", "Band gap (r²SCAN+rVV10): 0.66 eV, direct, at Γ."]}, "run_times": {"this_calculation": ["The learned potential PET-MAD, first guess at the structure, which DFT may not use (40 atoms): 13 s on 4 vCPUs (AMD EPYC).", "r²SCAN+rVV10 single point (40 atoms, 16 k-points, spin-polarised): 22 s on 16 vCPUs (Intel Xeon).", "r²SCAN+rVV10 single point, 2 runs (40 atoms): 83 s (90 k-points) and 2.0 min (96 k-points) on 4 vCPUs (Intel Xeon).", "r²SCAN+rVV10 relaxation (40 atoms, 32 k-points, 5 steps): 4 s on one H100 GPU.", "r²SCAN+rVV10 single point with band energies (40 atoms, 54 k-points, bands at 69 k-points): 38 s on 16 vCPUs (Intel Xeon).", "r²SCAN+rVV10 single point with band energies (40 atoms, 54 k-points, bands at 4 k-points): 47 s on 4 vCPUs (Intel Xeon 6975P-C).", "Together these used 34 vCPU-minutes and 4 s of an H100."]}}